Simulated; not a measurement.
{"formula": "Cu2ZnO4", "space_group": "I4_1/a", "property": "relaxed structure and formation energy", "method": {"name": "r²SCAN", "program": "dft", "known_error": "On oxides and halides in our tests, it missed measured formation enthalpies by 0.07 eV per atom and volumes by 1% on average. Its competing phases and elements may have used any of our builds. Put on one zero, their energies agreed within 0.13 meV per atom in nine of ten, but about one magnetic run in fifty ended in another state."}, "notes": ["A learned potential took the relaxation's first steps, and DFT finished it. No distortion of lower symmetry was looked for, except any that an order of spins or orbitals brings, so the crystal may be unstable against one.", "The hull is built from a list of measured and predicted phases of these elements, in the same method. Most of those were relaxed by a learned potential and then loosely by DFT, which in a few left the potential's cell as it was.", "In our tests the cohesive energies of 22 transition metals missed by 0.4 eV per atom on average, and a compound carries its elements' errors in proportion.", "The formation energy is relative to fcc Cu, hcp Zn and O₂ molecules.", "The gap of an oxide of Zn, Cd, In or tetravalent Sn in r²SCAN is often half the real one."], "caution": "Some of these results are doubtful; see the notes after them.", "values": {"formation_energy_eV_per_atom": -0.852, "energy_above_hull_meV_per_atom": 79, "cohesive_energy_eV_per_atom": 3.8, "band_gap_eV": 0.32, "gap_is_direct": false, "least_direct_gap_eV": 0.61, "density_g_per_cm3": 5.97, "volume_Å3_per_atom": 10.18, "magnetic_order": "none", "dimensions_of_bonding": 3, "is_polar": false, "nearest_neighbours_Å": {"Cu–O": 1.84, "Zn–O": 1.98}, "neighbours": {"Cu": "6 O (2 at 1.84, 2 at 1.85 and 2 at 2.39 Å)", "Zn": "4 O at 1.98 Å [ZnO₄ tetrahedron, angles 102 to 113°]", "O": "3 Cu (1 at 1.84, 1 at 1.85 and 1 at 2.39 Å) and 1 Zn at 1.98 Å"}, "shortest_distances_of_other_pairs_Å": {"Cu–Cu": 2.92, "Cu–Zn": 3.39, "Zn–Zn": 3.59}, "lowest_mixture_of_other_formulas": [{"formula": "Cu3O4", "space_group": "P2_1/c", "share_of_atoms": 0.667, "formation_energy_eV_per_atom": -0.668, "structure_is_by_analogy": true}, {"formula": "ZnO", "space_group": "P6_3mc", "share_of_atoms": 0.286, "formation_energy_eV_per_atom": -1.636, "structure_is_from": "the Materials Project"}, {"formula": "O2", "space_group": "C2/m", "share_of_atoms": 0.048, "formation_energy_eV_per_atom": -0.028, "structure_is_from": "the Materials Project"}], "energy_above_that_mixture_meV_per_atom": 63}, "structure": {"origin_choice": 2, "cell": {"a": 5.924, "c": 8.123}, "sites": [["Cu", "8c", 0, 0, 0], ["Zn", "4b", 0, 0.25, 0.625], ["O", "16f", 0.0654, 0.0016, 0.2213]], "relaxed_in": "r²SCAN", "before_relaxation": {"source": "a calculated one from the Materials Project", "space_group": "I4_1/a", "origin_choice": 2, "cell": {"a": 6.117, "c": 8.054}, "sites": [["Cu", "8c", 0, 0, 0], ["Zn", "4b", 0, 0.25, 0.625], ["O", "16f", 0.0524, 0.0131, 0.2304]]}}, "notes_on_the_results": {"notes": ["With a gap as narrow as this crystal's, r²SCAN can put the wrong valley lowest, as it does in Ge.", "Through its 6 O, Cu shares edges with 6 Cu, and corners with 6 Zn. Through its 4 O, Zn shares corners with 12 Cu.", "The crystal lies 79 meV per atom above another structure of this formula, one from the Materials Project in space group Fd-3m. That structure has a formation energy of −0.931 eV per atom and 10.1 Å³ per atom, and is listed with 14 atoms in its primitive cell. On its own mesh of k-points, that structure's gap is 0.3 eV in r²SCAN (a full calculation may find another magnetic order, and a gap that differs by about 1 eV).", "No lower state came from starting with parallel or opposed spins.", "The band gap is indirect, from Γ to a point near k = (0, 0, 0.68). The least direct gap lies at a point near k = (0.13, 0.06, 0.44). Here k is in the reciprocal axes of the conventional cell."]}, "run_times": {"relaxation_and_ground_state": ["The learned potential PET-MAD, first guess at the structure, which DFT may not use (14 atoms): 13 s on 4 vCPUs (AMD EPYC).", "r²SCAN single point, 6 runs (14 atoms): from 6 s (75 k-points, light settings) to 15 s (8×8×8 k-mesh) on 4 vCPUs (AMD EPYC), summing to 63 s.", "r²SCAN relaxation (14 atoms, 5×5×5 k-mesh, 6 steps): 8 s on 16 vCPUs (AMD EPYC).", "r²SCAN single point with band energies (14 atoms, 192 k-points, bands at 129 k-points): 8 s on 16 vCPUs (AMD EPYC).", "r²SCAN single point with band energies, 2 runs (14 atoms, 192 k-points): 10 s (bands at 24 k-points) and 10 s (bands at 15 k-points) on 4 vCPUs (AMD EPYC).", "Together these used 11 vCPU-minutes."]}}